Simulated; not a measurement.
{"formula": "Ni4AgIn", "space_group": "F-43m", "property": "Bader charges", "method": {"name": "r²SCAN, with Bader's analysis of the density", "program": "our DFT code", "known_error": "In our tests on over 100 crystals, our DFT code's and VASP's mean charges of an element differed by 0.01 e in the median, and by about 0.3 e at most, in perchlorates, where our DFT code's match a calculation with all the electrons."}, "notes": ["A Bader charge is not an oxidation state: in a salt it's usually smaller, and in an alloy it also counts how the atoms share the space.", "Our own script averages the atoms' charges, and gives any maximum of the density on a bond between two like atoms of a non-metal or metalloid to those atoms.", "Electrons between the atoms, as in an electride, count as an atom's unless the density has a maximum there."], "caution": "The crystal's structure or ground state is in some doubt; see the notes after the results.", "structure": {"cell": {"a": 6.801}, "sites": [["Ni", "16e", 0.6251, 0.6251, 0.6251], ["Ag", "4a", 0, 0, 0], ["In", "4c", 0.25, 0.25, 0.25]], "relaxed_in": "r²SCAN", "starting_structure": "a calculated one from the Alexandria database"}, "values": {"mean_charges_e": {"Ni": -0.16, "Ag": -0.04, "In": 0.7}, "mean_basin_volumes_Å3": {"Ni": 11.9, "Ag": 15.9, "In": 15.3}}, "ground_state": {"method": "r²SCAN", "program": "our DFT code", "energy_above_hull_meV_per_atom": 128, "magnetic_order": "ferromagnetic", "kind_of_order_is_decided_in_this_method": false}, "notes_on_the_results": {"notes": ["The remaining notes are on the crystal's structure and ground state.", "The magnetic order is undecided, since the lowest states are too close to rank with confidence. DFT often gives a metal weak moments that the real one lacks, so this one's may not be real."]}, "run_times": {"this_property": ["Our DFT code, r²SCAN single point with Bader charges (6 atoms, 10×10×10 k-mesh, spin-polarised): 52 s on 4 vCPUs (Intel Xeon)."]}}